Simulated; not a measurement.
{"material": "amorphous SiO₂/largely crystalline HfO₂ with an oxide layer of 75% Ho and 25% Nb", "family": "dipole layers between amorphous silica and largely crystalline hafnia", "design": {"dopant": "Nb", "codopant": "Ho", "share": 75}, "added_cations_1e14_per_cm2": {"Ho": 5.44, "Nb": 1.81}, "method": "Learned potentials made this structure. NEP89 quenched the two films, and PET-MAD relaxed them, and then, with every mass set to 25 u, melted the middle of the stack at 5000 K, held it at 3200 K for 4.5 ps, cooled it to 1400 K in 9 ps and then to 100 K, and relaxed it. r²SCAN in our DFT code at 500 eV (PAW, Γ point, dipole correction) then relaxed it for up to 12 steps, towards 0.12 eV/Å. Atoms tagged 0 stayed where the potentials put them, and those tagged 2 moved as one body. The undoped stacks' and crystalline oxides' values were calculated beforehand in our DFT code, with the same PAW files. A threshold shift is the vacuum step of a blank, which is the same stack with a layer of HfO₂, less this stack's. The learned potential is poor for open 4f shells, so it melted Y in place of Ho, and only the DFT relaxation tells the two apart. There Ho is trivalent, with its 4f electrons held in the core, so their levels are left out of the gap.", "check_against_measurements": "This method missed its check: for six elements, differences between mean shifts were 0.32 V off, where 0.25 was allowed and predicting no change gives 0.44. That supports a large change's direction, and not its size. The other quantities are unchecked. No measured shift was compared for Ho. No measured shift was compared for Nb.", "limits": "There is no silicon channel, gate metal or fixed charge, and the layer was put at the interface by hand. The potentials have no explicit long-range electrostatics. PET-MAD's energies favour large dipoles more than r²SCAN's do, so it probably exaggerates differences between layers. The slab's free faces can set its gap. The melt's height is fixed by an assumed volume for each oxide, which the added thickness mostly repeats.", "note": "This is one small glass. Its step scatters from glass to glass by 0.6 to 1.2 V, depending on the layer, so only the mean of many is a prediction. A state's shares are as our DFT code divides it among the atoms, and another division would give other shares.", "caution": "Some of these results are doubtful; see the notes after them.", "zero_of_the_shifts": "The blank only adds HfO₂ to HfO₂, which should shift nothing, yet its vacuum step lies 0.26 ± 0.05 V from that of the stack with no layer, for an unknown cause. So the zero of these shifts is unsure by about that much, and those from the blank were mostly more negative than the measured ones.", "threshold_shift_of_all_cells_V": {"mean": -0.393, "standard_error": 0.077, "cells": 127, "mean_from_the_stack_with_no_layer": -0.137}, "r2SCAN": {"vacuum_step_hafnia_less_silica_eV": -0.158, "slab_gap_eV": 3.527, "highest_filled_state_shares": {"Si": 0.0, "O": 0.94, "Hf": 0.04, "Ho": 0.03, "Nb": 0.0}, "lowest_empty_state_shares": {"Si": 0.02, "O": 0.34, "Hf": 0.01, "Ho": 0.03, "Nb": 0.59}, "threshold_shift_V": -1.215, "largest_force_left_eV_per_angstrom": 0.093, "dopants": {"Ho": {"effective_coordination_number": 4.94, "oxygen_bond_angstrom": 2.222, "share_of_its_oxygens_on_Si": 0.52, "share_of_its_oxygens_on_Hf": 0.4}, "Nb": {"effective_coordination_number": 4.21, "oxygen_bond_angstrom": 1.893, "share_of_its_oxygens_on_Si": 0.6, "share_of_its_oxygens_on_Hf": 0.1}}, "Si_O_Si_bridges": 40, "oxygens_on_one_Si": 16, "O_O_bonds": 0}, "structure_from_the_learned_potentials": {"cell_angstrom": [10.5, 10.5, 29.0], "elements": "Si Si Si O Si O Si O O O O Si Si Si Si O O Si O Si Si O O Si O Si O O Si O O Si O Si O Si Si O Si Si Si O O O O O O O O Si O O O O Si O O O O O O O O O O O O O O O O O O Hf Hf O O O O O O O O O Hf O O O O O O O O Hf O O O Hf O Hf O O Hf O Hf Hf Hf O O O Hf O O Hf Hf O O Hf O O Hf Hf O O O Hf Hf O O Hf Hf O Hf O O O O Hf Hf O O Hf O O Ho O Ho O Ho O O Nb O O O O Ho O O O Ho Nb O Ho O O", "tags": "1011110001110111010111011010011010000100011100000101010010010000010101112111121121112221222121112212112211222222221122221121211112112121121212211111111111111111111111", "positions_angstrom": [[3.053, 7.487, 11.109], [4.583, 10.281, 6.058], [5.298, 5.669, 11.001], [5.568, 4.846, 16.262], [0.172, 6.443, 11.887], [8.427, 3.977, 9.966], [7.96, 3.932, 8.444], [3.571, 0.845, 5.3], [2.392, 4.998, 7.562], [2.398, 0.814, 12.329], [5.815, 6.533, 9.714], [7.41, 9.642, 13.161], [2.43, 1.911, 5.817], [3.307, 0.239, 11.13], [5.103, 2.688, 10.476], [2.771, 0.704, 9.666], [4.439, 0.126, 7.661], [2.557, 1.718, 13.713], [9.932, 1.533, 7.317], [7.078, 3.731, 12.453], [1.803, 6.63, 16.261], [4.252, 6.607, 11.882], [4.771, 2.489, 8.839], [9.354, 10.32, 10.887], [4.55, 4.226, 10.688], [3.667, 1.329, 8.463], [3.102, 6.718, 9.662], [2.744, 3.464, 5.389], [8.448, 7.494, 6.615], [0.488, 4.891, 11.682], [4.598, 1.287, 11.225], [3.612, 7.319, 6.346], [1.587, 7.318, 11.758], [7.721, 10.218, 5.877], [0.664, 5.128, 5.697], [2.115, 6.365, 8.394], [6.062, 6.389, 8.084], [3.661, 2.916, 13.704], [2.249, 4.91, 5.938], [8.604, 1.15, 8.17], [9.87, 1.815, 5.713], [6.528, 2.721, 11.269], [10.201, 9.238, 9.969], [9.529, 6.961, 10.783], [9.361, 3.34, 5.376], [0.924, 1.578, 5.248], [7.606, 2.42, 7.986], [9.434, 7.773, 7.893], [8.337, 8.736, 5.575], [10.034, 7.674, 9.41], [4.711, 6.505, 7.224], [1.67, 8.245, 16.535], [7.852, 10.403, 7.49], [8.147, 9.57, 11.68], [9.651, 4.77, 6.119], [9.295, 4.494, 7.692], [0.687, 6.579, 9.047], [6.132, 10.405, 5.532], [3.072, 6.178, 5.289], [6.488, 5.244, 12.065], [4.128, 8.732, 5.759], [7.008, 7.414, 7.309], [8.808, 6.131, 5.785], [6.715, 4.896, 8.073], [2.352, 7.602, 7.355], [10.042, 6.877, 13.321], [8.712, 0.802, 5.134], [3.43, 9.104, 11.119], [2.51, 1.845, 7.444], [8.919, 0.949, 9.743], [7.996, 8.579, 14.263], [10.029, 0.876, 11.95], [8.572, 1.617, 23.793], [3.05, 6.772, 19.692], [8.241, 10.338, 19.739], [6.99, 3.398, 18.04], [4.393, 8.64, 20.131], [8.541, 3.368, 21.839], [1.9, 8.457, 19.46], [9.037, 2.059, 15.592], [0.887, 8.603, 23.866], [4.466, 3.292, 18.248], [7.126, 1.619, 19.836], [1.872, 1.535, 20.062], [4.696, 5.105, 22.323], [8.575, 8.609, 23.802], [8.539, 10.356, 21.847], [4.439, 6.824, 18.264], [5.816, 3.358, 22.026], [3.326, 1.609, 23.805], [8.544, 6.867, 21.837], [4.423, 1.574, 20.174], [0.571, 6.861, 22.037], [3.1, 3.291, 19.731], [6.188, 1.538, 16.191], [9.656, 5.018, 20.23], [3.327, 8.6, 23.793], [7.285, 6.858, 23.419], [9.313, 8.393, 16.542], [9.951, 5.113, 22.324], [6.931, 10.268, 18.089], [7.154, 5.117, 19.873], [7.28, 3.363, 23.419], [3.292, 6.838, 21.845], [8.316, 6.856, 19.686], [3.003, 10.314, 19.731], [9.952, 8.608, 22.336], [3.286, 10.362, 21.848], [3.287, 3.349, 21.839], [3.325, 5.096, 23.799], [9.952, 1.61, 22.331], [0.885, 1.611, 23.861], [0.882, 5.111, 23.857], [7.283, 10.36, 23.427], [5.719, 8.48, 18.353], [6.976, 6.856, 18.095], [0.564, 3.36, 22.04], [2.036, 10.356, 23.436], [6.136, 8.606, 23.851], [0.565, 10.358, 22.053], [8.255, 3.379, 19.726], [5.659, 5.128, 18.355], [6.13, 5.109, 23.848], [0.297, 6.14, 15.845], [8.572, 5.117, 23.79], [0.462, 4.966, 18.628], [5.707, 1.629, 18.332], [1.865, 5.073, 20.07], [7.192, 8.583, 19.955], [2.035, 6.852, 23.43], [0.459, 1.65, 18.622], [10.273, 10.337, 14.818], [4.695, 1.61, 22.329], [9.532, 0.064, 18.053], [6.133, 1.616, 23.852], [9.668, 1.6, 20.2], [1.592, 0.005, 17.998], [4.703, 8.604, 22.326], [0.234, 8.768, 18.15], [5.811, 10.359, 22.042], [6.318, 3.419, 13.88], [2.035, 3.356, 23.428], [5.817, 6.855, 22.028], [4.42, 5.057, 20.136], [4.449, 4.927, 14.5], [1.653, 3.251, 18.214], [5.472, 1.273, 14.132], [4.267, 0.036, 18.174], [8.115, 10.274, 16.175], [5.826, 9.82, 13.165], [9.651, 3.359, 18.22], [9.259, 7.093, 15.055], [9.728, 8.8, 20.042], [7.84, 0.607, 13.855], [3.276, 0.679, 14.76], [1.045, 2.247, 13.965], [3.306, 9.71, 16.357], [5.224, 8.828, 16.451], [2.915, 6.189, 15.208], [2.02, 6.056, 17.785], [7.451, 3.632, 15.916], [9.823, 1.338, 14.057], [8.623, 3.389, 12.768], [9.951, 3.162, 11.11], [9.978, 6.795, 18.47], [8.158, 5.716, 15.307]]}, "structure_after_r2SCAN": {"cell_angstrom": [10.5, 10.5, 29.0], "elements": "Si Si Si O Si O Si O O O O Si Si Si Si O O Si O Si Si O O Si O Si O O Si O O Si O Si O Si Si O Si Si Si O O O O O O O O Si O O O O Si O O O O O O O O O O O O O O O O O O Hf Hf O O O O O O O O O Hf O O O O O O O O Hf O O O Hf O Hf O O Hf O Hf Hf Hf O O O Hf O O Hf Hf O O Hf O O Hf Hf O O O Hf Hf O O Hf Hf O Hf O O O O Hf Hf O O Hf O O Ho O Ho O Ho O O Nb O O O O Ho O O O Ho Nb O Ho O O", "tags": "1011110001110111010111011010011010000100011100000101010010010000010101112111121121112221222121112212112211222222221122221121211112112121121212211111111111111111111111", "positions_angstrom": [[3.026, 7.446, 11.099], [4.583, 10.281, 6.058], [5.283, 5.65, 10.979], [5.273, 4.539, 15.941], [0.14, 6.362, 11.816], [8.469, 3.944, 9.954], [7.96, 3.932, 8.444], [3.571, 0.845, 5.3], [2.392, 4.998, 7.562], [2.239, 0.743, 12.195], [5.792, 6.534, 9.704], [7.22, 9.49, 12.876], [2.43, 1.911, 5.817], [3.254, 0.191, 11.086], [5.055, 2.676, 10.461], [2.766, 0.661, 9.618], [4.439, 0.126, 7.661], [2.357, 1.619, 13.599], [9.932, 1.533, 7.317], [7.025, 3.649, 12.34], [1.408, 6.282, 15.907], [4.23, 6.569, 11.874], [4.771, 2.489, 8.839], [9.308, 10.235, 10.81], [4.501, 4.209, 10.707], [3.667, 1.329, 8.463], [3.107, 6.69, 9.65], [2.744, 3.464, 5.389], [8.448, 7.494, 6.615], [0.476, 4.815, 11.619], [4.511, 1.302, 11.243], [3.612, 7.319, 6.346], [1.552, 7.254, 11.713], [7.721, 10.218, 5.877], [0.664, 5.128, 5.697], [2.115, 6.365, 8.394], [6.062, 6.389, 8.084], [3.45, 2.809, 13.537], [2.249, 4.91, 5.938], [8.604, 1.15, 8.17], [9.87, 1.815, 5.713], [6.533, 2.682, 11.095], [10.235, 9.188, 9.945], [9.496, 6.892, 10.719], [9.361, 3.34, 5.376], [0.924, 1.578, 5.248], [7.606, 2.42, 7.986], [9.434, 7.773, 7.893], [8.337, 8.736, 5.575], [10.034, 7.638, 9.391], [4.711, 6.505, 7.224], [1.255, 7.899, 16.131], [7.852, 10.403, 7.49], [8.025, 9.464, 11.428], [9.651, 4.77, 6.119], [9.295, 4.494, 7.692], [0.685, 6.552, 9.026], [6.132, 10.405, 5.532], [3.072, 6.178, 5.289], [6.501, 5.188, 11.978], [4.128, 8.732, 5.759], [7.008, 7.414, 7.309], [8.808, 6.131, 5.785], [6.715, 4.896, 8.073], [2.352, 7.602, 7.355], [9.97, 6.806, 13.214], [8.712, 0.802, 5.134], [3.379, 9.061, 11.076], [2.51, 1.845, 7.444], [8.942, 0.922, 9.715], [7.717, 8.354, 13.938], [9.944, 0.744, 11.914], [8.148, 1.278, 23.379], [2.635, 6.429, 19.292], [7.826, 10.0, 19.346], [6.573, 3.075, 17.713], [3.993, 8.33, 19.708], [8.117, 3.029, 21.424], [1.515, 8.138, 19.054], [8.783, 1.763, 15.467], [0.463, 8.264, 23.452], [4.053, 2.952, 17.84], [6.718, 1.272, 19.447], [1.455, 1.215, 19.628], [4.272, 4.766, 21.909], [8.151, 8.271, 23.388], [8.115, 10.018, 21.432], [4.058, 6.471, 17.9], [5.392, 3.02, 21.612], [2.902, 1.271, 23.391], [8.12, 6.529, 21.423], [4.011, 1.236, 19.762], [0.147, 6.523, 21.623], [2.672, 2.969, 19.312], [5.981, 1.262, 15.847], [9.243, 4.683, 19.811], [2.903, 8.262, 23.379], [6.861, 6.52, 23.005], [8.898, 8.092, 16.238], [9.528, 4.775, 21.91], [6.52, 9.915, 17.683], [6.742, 4.796, 19.517], [6.856, 3.024, 23.005], [2.868, 6.5, 21.431], [7.911, 6.524, 19.289], [2.611, 10.003, 19.319], [9.528, 8.27, 21.922], [2.862, 10.023, 21.434], [2.863, 3.011, 21.425], [2.901, 4.758, 23.385], [9.528, 1.272, 21.917], [0.461, 1.273, 23.447], [0.458, 4.772, 23.443], [6.859, 10.022, 23.013], [5.306, 8.127, 17.951], [6.591, 6.514, 17.698], [0.14, 3.022, 21.626], [1.612, 10.018, 23.022], [5.712, 8.268, 23.436], [0.141, 10.02, 21.639], [7.861, 3.053, 19.343], [5.262, 4.79, 18.016], [5.707, 4.771, 23.434], [-0.12, 5.726, 15.625], [8.148, 4.779, 23.376], [0.052, 4.658, 18.206], [5.31, 1.3, 17.958], [1.438, 4.734, 19.666], [6.79, 8.246, 19.555], [1.611, 6.514, 23.016], [0.05, 1.34, 18.191], [10.13, 10.088, 14.68], [4.271, 1.272, 21.915], [9.135, -0.251, 17.672], [5.709, 1.277, 23.438], [9.263, 1.295, 19.774], [1.197, -0.318, 17.584], [4.279, 8.266, 21.912], [-0.148, 8.46, 17.792], [5.387, 10.021, 21.628], [6.133, 3.222, 13.639], [1.612, 3.018, 23.014], [5.393, 6.516, 21.614], [3.99, 4.707, 19.739], [4.201, 4.78, 14.209], [1.238, 2.936, 17.784], [5.248, 1.127, 13.852], [3.856, -0.256, 17.746], [7.782, 10.029, 15.873], [5.644, 9.731, 12.829], [9.213, 3.083, 17.79], [8.912, 6.815, 14.796], [9.331, 8.489, 19.65], [7.691, 0.411, 13.621], [3.103, 0.55, 14.577], [0.845, 2.113, 13.871], [2.864, 9.416, 15.981], [4.715, 8.449, 16.076], [2.509, 5.836, 14.843], [1.671, 5.737, 17.427], [7.2, 3.37, 15.681], [9.66, 1.105, 13.972], [8.548, 3.296, 12.714], [9.929, 3.078, 11.136], [9.603, 6.492, 18.115], [7.785, 5.439, 14.918]]}, "notes_on_the_results": {"known_limit": "Where our DFT code holds a lanthanide's 4f shell in the core, it uses pslibrary's PAW files with an added f projector. That projector was set by agreement with VASP, so a repeat in VASP isn't wholly independent. "}, "run_times": ["melt and quench of 2 cells with the learned potential PET-MAD, 64 runs (166 atoms): 2,017 to 4,886 s each on 4 vCPUs (AMD EPYC, Intel Xeon).", "r²SCAN relaxation in our DFT code, 128 runs (166 atoms): 128 to 1,450 s each on 16 vCPUs (AMD EPYC, Intel Xeon).", "HSE06 single point in our DFT code, 4 runs (166 atoms): 413 to 630 s each on 16 vCPUs (AMD EPYC)."]}